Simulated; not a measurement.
{"fragment": "H2", "formula": "H2", "covered_by": "(Cp)*, 2 in the cell, or 1.3 a nm²", "abbreviations": {"Cp": "cyclopentadienyl, C5H5"}, "face": "Ru(0001)", "about": "Part of a network of reactions for the thermal atomic layer deposition of Ru on itself. The slab was cut from the crystal at rev-vdW-DF2's lattice (a = 2.711, c = 4.276 Å), and is 6.4 Å thick, with its lowest 50% of atoms held. In rev-vdW-DF2's tests of this slab with Cl, CO and an adatom, a finer k-mesh than the energies' moved an energy of adsorption by up to 0.01 eV (0.5%), a wider cell (where the site was the same) by 0.01 eV (0.6%), and more held layers by 0.07 eV (3.3%), where the percentages are of those energies' mean size.", "method": "Plane-wave PAW DFT in our DFT code. rev-vdW-DF2 made the structures and vibrations, from starts that learned potentials proposed, and r²SCAN+rVV10, optB88-vdW and RPBE are single points on those structures. optB88-vdW is close kin to rev-vdW-DF2, so their agreement shows little. RPBE has no dispersion, so it binds large fragments too weakly, to the slab and to each other. A star marks what is adsorbed. Energies are electronic, with no zero-point energy unless they say so. PET-MAD ran with D3 dispersion. The slab is Ru100, with its lowest 50 atoms held, in a cell of 1.59 nm² by 22.5 Å, with a dipole correction. Its k-mesh is 2×2 shifted for structures and 3×3 shifted for energies, which are extrapolated from a Gaussian smearing of 0.2 eV. Each energy had a search for lower electronic states. rev-vdW-DF2's also tested for a magnet, and the other methods have spin only where it found one. In a bond or a structure the slab's atoms are marked (s) and the layer's (l), and z is from the slab's highest atom under the layer alone. Atoms count as bonded within 1.22 times the sum of their covalent radii plus 0.1 Å, and hollows of different stacking aren't told apart. Wavenumbers are with the slab held still, so by the reduced mass the stretch of a bond to one of its atoms is too low, by up to about half where that atom is much the lighter. The layer is held still too, so the stretch of a heavy atom's bond to one of its light atoms can be several times too low. The layer's copies are spectators, and whatever the equation names is added to them. Every structure has that same count, which stay whole on the slab but are arranged anew, and its energy is taken against the layer alone, as its own search arranged it, which needn't be the lowest way. What is added can squeeze the spectators into the rest of a small cell, which can cost more than on a wide face at this coverage. Only a metal atom that is added, bare or in a complex, may bond to spectators, and not if one of its ligands is their like. Any other bond to one counts as another species, and so as another step. Whether such a layer would form, or last at a process's temperature, isn't tested here.", "the_layer_alone_in_rev-vdW-DF2": {"copies_by_their_bonds": {"C to 1 Ru (×5)": 2}}, "known_errors": ["Against 9 binding energies of H, O and small molecules on Ru, Rh and Ir, derived from measurements, the mean absolute error was 0.33 eV (29% of the mean size) in rev-vdW-DF2, 0.49 (43%) in r²SCAN+rVV10, 0.33 (29%) in optB88-vdW and 0.29 (25%) in RPBE. In rev-vdW-DF2, all of them were too strong. RPBE's error is mostly that of NH₃ and two alkanes, which it binds too weakly or not at all. In rev-vdW-DF2, 7 differences between them of over 0.2 eV (0.61 on average) were 25% off, and 100% had the right sign. So rev-vdW-DF2 missed our pass mark (0.2 eV and 25%, with differences under 50% off and 85% right in sign). Trends between faces are barely tested. No measured case had a halogen, a precursor or a large ligand, or was on Mo or a compound.", "That check is of clean faces. Among spectators only two values were checked, water's binding among O on Ru and CO's barrier to burning among O on Rh (with 0.44 of a layer, against the measured 0.5), and the mean absolute error was 0.18 eV (20% of the mean size) in rev-vdW-DF2, 0.33 (37%) in r²SCAN+rVV10, 0.18 (21%) in optB88-vdW and 0.27 (30%) in RPBE. These are too few for a pass.", "A lower arrangement may exist. A fragment that is no step's reactant has seldom had such a start.", "Of 161 random states and tops on covered faces, a search twice as long from another seed found one lower by over 0.1 eV for 29 (18%), by 1.12 eV at most, and only a higher one for 25. It found one for 1 of the 2 that had none.", "In 14 random cases with no spin in the narrower cells, VASP's r²SCAN+rVV10 gave the saddles' heights over their two ends within 0.008 eV of this program's on average (1.0% of their mean size), and 0.04 eV at worst."], "search": "The learned potential PET-MAD relaxed 56 starts, and then 32 changes to the lowest. The starts brought the free molecule down onto the layer or into a hole in it, or took its poses from the clean face, so a lower form may lie behind a barrier. Another learned potential relaxed the lowest again. DFT relaxed 5 of the proposed structures.", "reaction": "H2(g) → H2*", "its_energy_eV": {"covered": {"rev-vdW-DF2": -0.48, "r²SCAN+rVV10": -0.65, "optB88-vdW": -0.4, "RPBE": -0.21, "range": "0.44 eV, 101% of their mean size (0.25 eV without RPBE)", "signs": "agree"}, "clean": {"rev-vdW-DF2": -0.52, "r²SCAN+rVV10": -0.69, "optB88-vdW": -0.44, "RPBE": -0.28}}, "rise_from_the_clean_face_eV": {"rev-vdW-DF2": 0.04, "r²SCAN+rVV10": 0.04, "optB88-vdW": 0.05, "RPBE": 0.07, "range": "0.03 eV, of values near zero (0.01 eV without RPBE)", "signs": "agree"}, "entrance": "PET-MAD pressed the molecule through the layer onto the slab and lifted it off in several ways, and DFT relaxed only the highest point of the lowest one or two, with the height of its centre held and springs that keep its bonds from stretching far, which can raise it. A point whose layer then moved by over 0.8 Å is passed over, so the easiest way in may be lower. It lay 4.4 Å from the slab, and at -0.04 eV against the free molecule in rev-vdW-DF2. So no clear barrier over the gas was seen, but the potential may hide one further in.", "in_rev-vdW-DF2": {"bonded": "H to 1 Ru (×2)", "bonded_on_the_clean_face": "H to 1 Ru (×2)", "bonds_to_the_slab_Å": {"H1–Ru(s)": [1.72], "H2–Ru(s)": [1.72]}, "own_bonds_Å": {"H1–H2": 0.95}, "bader_charge_e": -0.08, "bader_charges_e": {"H1": -0.04, "H2": -0.04}, "work_function_eV": {"the_layer_alone": 4.33, "with_it": 4.25}, "wavenumbers_cm-1": "243 278 357 783 1754 2127", "to_the_nearest_spectators_Å": ["H2–H(l) 2.66", "H1–H(l) 4.24"], "structure_Å": "H1 0.00 0.00 1.64; H2 -0.82 0.47 1.64; Ru(s) -0.39 0.27 -0.01; H(l) -0.91 3.04 2.32; H(l) 1.67 -3.79 2.55"}, "notes": ["Some of the clean face's values are from a cell of another width."], "doubts": ["Some of these results are doubtful; see the notes after them."], "notes_on_the_results": {"doubts": ["On PET-MAD 9 of 40 starts of H2* on the clean face broke up, so it may split as it lands. Its state is only the lowest that stayed whole."]}, "run_times": ["a search for a fragment's layers with the learned potential PET-MAD (180 atoms): 3,117 s on 16 vCPUs (AMD EPYC).", "anneals by molecular dynamics, and relaxations with a learned potential, and not DFT (120 atoms): 111 s on one shared H100.", "relaxations with a learned potential, and not DFT, 2 runs (120 to 122 atoms): 2 s each on one shared H100.", "rev-vdW-DF2 relaxation of a slab in our DFT code, 9 runs (120 to 122 atoms): 322 to 1,306 s each on 16 vCPUs (AMD EPYC, Intel Xeon).", "rev-vdW-DF2 single point on a slab in our DFT code, with a search for lower electronic states, 6 runs (120 to 122 atoms): 58 to 2,297 s each on 16 vCPUs (AMD EPYC, Intel Xeon).", "a search for a fragment's poses with the learned potential PET-MAD (102 atoms): 235 s on 16 vCPUs (AMD EPYC).", "a search for a fragment's poses among spectators with the learned potential PET-MAD (122 atoms): 905 s on 16 vCPUs (Intel Xeon).", "r²SCAN+rVV10 single point on a slab in our DFT code, with a search for lower electronic states, 4 runs (120 to 122 atoms): 296 to 756 s each on 16 vCPUs (AMD EPYC, Intel Xeon).", "optB88-vdW single point on a slab in our DFT code, with a search for lower electronic states, 4 runs (120 to 122 atoms): 95 to 330 s each on 16 vCPUs (AMD EPYC, Intel Xeon).", "RPBE single point on a slab in our DFT code, with a search for lower electronic states, 4 runs (120 to 122 atoms): 87 to 109 s each on 16 vCPUs (AMD EPYC).", "rev-vdW-DF2 force constants of an adsorbate by finite differences in our DFT code (122 atoms): 303 s on 16 vCPUs (AMD EPYC).", "rev-vdW-DF2 relaxation with a molecule's height held in our DFT code, with the learned potential PET-MAD choosing the steps, 2 runs (122 atoms): 136 to 423 s each on 16 vCPUs (AMD EPYC, Intel Xeon)."]}